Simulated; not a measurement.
{"formula": "Sc2MgAu4Zn", "space_group": "R-3m", "property": "orbital make-up of the electronic states", "method": {"name": "r²SCAN, with Löwdin's projections of the states", "program": "our DFT code", "known_error": "In our tests on 61 crystals, our DFT code and VASP agreed within 0.05 eV on a centre and 1 point on a share nine times in ten, but another choice of orbitals often changes a share by 10 to 60% of itself, and typically moves a centre by 0.1 eV, or by 0.3 for an early metal's d and 0.7 for a metal's p."}, "notes": ["Our DFT code projects the states on free atoms' orbitals, made orthogonal by Löwdin's method, and our own script averages over energy, so counts and shares are approximate.", "A shell's centre is the mean energy of the middle 80% of its filled states, over all its element's atoms, and its marks are the means around their 10% and 90% points. Its count includes its share of the bonds, so a formally empty shell has one too.", "In our tests against measurement (in arXiv:1505.05245 and arXiv:2007.11150), r²SCAN put the d states of Zn and Cd 1.6 to 3.2 eV too high.", "Energies are from the Fermi level, and states are counted down to −12 eV, or −17 for Sc 3d and Zn 3d. A shell may have gaps between its marks, so its centre is a mean and needn't be a level. Weight in a distant band can pull a mark far out, and the centre too.", "Densities of states are of both spins, and are converged to about 5%, except beside narrow peaks and in dips. Those at the Fermi level are averaged over about 0.1 eV, so beside a steep edge they take in its tail.", "The d shell of Sc is wide enough to take in part of the neighbours' states, so its weight in the filled states and at the Fermi level can be too high.", "These states are calculated without spin–orbit coupling, which would split Au 5d."], "caution": "Some of these results are doubtful; see the notes after them.", "structure": {"cell": {"a": 4.655, "c": 22.823}, "sites": [["Sc", "6c", 0, 0, 0.2478], ["Mg", "3a", 0, 0, 0], ["Au", "6c", 0, 0, 0.1242], ["Au", "6c", 0, 0, 0.3745], ["Zn", "3b", 0, 0, 0.5]], "relaxed_in": "r²SCAN", "starting_structure": "a calculated one from the Alexandria database"}, "values": {"filled_shells": {"Sc 3d": {"electrons_per_atom": 2.0, "centre_eV": -2.55, "lower_mark_eV": -6.1, "upper_mark_eV": -0.2}, "Au 5d": {"electrons_per_atom": 9.7, "centre_eV": -5.09, "lower_mark_eV": -6.1, "upper_mark_eV": -3.9}, "Zn 3d": {"electrons_per_atom": 10.0, "centre_eV": -7.5, "lower_mark_eV": -7.6, "upper_mark_eV": -6.7}}, "states_at_the_fermi_level_per_eV_per_atom": 0.46, "mean_states_per_eV_per_atom_in_ranges_from_the_fermi_level": {"−1.5 to 0 eV": 0.39, "−0.3 to 0 eV": 0.47, "0 to 0.3 eV": 0.42, "0 to 1.5 eV": 0.41}, "shares_at_the_fermi_level_percent": {"Sc 3d": 51, "Au 5d": 8, "the rest": 41}, "states_at_the_fermi_level_per_eV_per_atom_of_its_element": {"Sc 3d": 0.95, "Au 5d": 0.077, "Zn 3d": 0.006}}, "ground_state": {"method": "r²SCAN", "program": "our DFT code", "energy_above_hull_meV_per_atom": 24, "magnetic_order": "none"}, "notes_on_the_results": {"notes": ["Within 1.5 eV of the Fermi level the density of states, per eV and atom and averaged over about 0.1 eV, is highest (0.58) at +0.40 eV. It stays above half of that from −1.18 to +0.88 eV. Within 1.5 eV of the Fermi level it is lowest (0.26) at the lower end of that range.", "The rest of the states lies in shells that aren't named, such as most elements' outer s, or in no orbital, as between the atoms. At the Fermi level it is so large that the named shells are a poor description. Most metals' empty p shells aren't projected on, so their neighbours' counts and shares take in part of that weight."]}, "run_times": {"this_property": ["Our DFT code, r²SCAN single point with density of states (8 atoms, 9×9×9 k-mesh, 17×17×17 k-mesh for the density of states): 27 s on 16 vCPUs (AMD EPYC)."]}}